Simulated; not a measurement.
{"formula": "CaPd5Sb2", "space_group": "Immm", "property": "relaxed structure and formation energy", "method": {"name": "r²SCAN", "program": "dft", "known_error": "On compounds other than oxides and halides in our tests, it missed measured formation enthalpies by 0.06 eV per atom and volumes by 1.6% on average. Its competing phases and elements may have used any of our builds. Put on one zero, their energies agreed within 0.13 meV per atom in nine of ten, but about one magnetic run in fifty ended in another state."}, "notes": ["A learned potential took the relaxation's first steps, and DFT finished it. No distortion of lower symmetry was looked for, except any that an order of spins or orbitals brings, so the crystal may be unstable against one.", "The values with spin–orbit coupling rest on a further run, with no atom moved. All the others leave it out.", "The hull is built from a list of measured and predicted phases of these elements, in the same method. Most of those were relaxed by a learned potential and then loosely by DFT, which in a few left the potential's cell as it was.", "In our tests the cohesive energies of 22 transition metals missed by 0.4 eV per atom on average, and a compound carries its elements' errors in proportion.", "The states at the Fermi level are averaged over about 0.1 eV.", "A label such as Pd1 counts that element's sites, in the structure's order.", "The formation energy is relative to fcc Ca, fcc Pd (ferromagnetic in r²SCAN, unlike the real metal; the moments lower that metal by about 10 meV per Pd atom) and rhombohedral Sb.", "Our list of phases has no other structure of this formula, so none was compared."], "values": {"formation_energy_eV_per_atom": -0.558, "energy_above_hull_meV_per_atom": 90, "cohesive_energy_eV_per_atom": 4.02, "band_gap_eV": 0.0, "states_at_fermi_level_per_eV_per_atom": 0.6, "unenhanced_sommerfeld_coefficient_mJ_per_K2_per_mol_of_atoms": 1.41, "density_g_per_cm3": 8.67, "volume_Å3_per_atom": 19.52, "magnetic_order": "none", "formation_energy_with_spin_orbit_eV_per_atom": -0.552, "band_gap_with_spin_orbit_eV": 0.0, "states_at_fermi_level_with_spin_orbit_per_eV_per_atom": 0.6, "dimensions_of_bonding": 3, "is_polar": false, "nearest_neighbours_Å": {"Pd–Sb": 2.57, "Ca–Sb": 3.29}, "neighbours": {"Ca": "4 Sb at 3.29 Å and 10 Pd (8 at 3.38 and 2 at 3.71 Å)", "Pd1": "2 Sb at 2.60 Å (180° apart), 8 Pd at 2.86 Å and 2 Ca at 3.71 Å", "Pd2": "3 Sb (1 at 2.57 and 2 at 2.73 Å), 6 Pd (1 at 2.83, 3 at 2.86 and 2 at 3.21 Å) and 2 Ca at 3.38 Å", "Sb": "7 Pd (2 at 2.57, 1 at 2.60 and 4 at 2.73 Å) and 2 Ca at 3.29 Å"}, "lowest_mixture_of_other_formulas": [{"formula": "Ca2Pd9Sb3", "space_group": "Cmcm", "share_of_atoms": 0.618, "formation_energy_eV_per_atom": -0.666, "structure_is_by_analogy": true}, {"formula": "CaPd3Sb2", "space_group": "C2/m", "share_of_atoms": 0.221, "formation_energy_eV_per_atom": -0.744, "structure_is_from": "Alexandria"}, {"formula": "Pd8Sb3", "space_group": "R-3c", "share_of_atoms": 0.162, "formation_energy_eV_per_atom": -0.45, "structure_is_from": "the Materials Project"}], "energy_above_that_mixture_meV_per_atom": 90}, "structure": {"cell": {"a": 4.062, "b": 7.418, "c": 10.369}, "sites": [["Ca", "2a", 0, 0, 0], ["Pd", "2d", 0.5, 0, 0.5], ["Pd", "8l", 0, 0.1904, 0.3619], ["Sb", "4j", 0.5, 0, 0.2496]], "relaxed_in": "r²SCAN", "before_relaxation": {"source": "a calculated one from the Alexandria database", "space_group": "Immm", "cell": {"a": 4.047, "b": 7.526, "c": 10.46}, "sites": [["Ca", "2a", 0, 0, 0], ["Pd", "2d", 0.5, 0, 0.5], ["Pd", "8l", 0, 0.1926, 0.3615], ["Sb", "4j", 0.5, 0, 0.2499]]}}, "notes_on_the_results": {"notes": ["No lower state came from starting with parallel spins."]}, "run_times": {"relaxation_and_ground_state": ["The learned potential PET-MAD, first guess at the structure, which DFT may not use (8 atoms): 15 s on 4 vCPUs (Intel Xeon).", "r²SCAN single point, 5 runs (8 atoms): from 9 s (288 k-points, light settings) to 20 s (576 k-points) on 4 vCPUs (AMD EPYC), summing to 77 s.", "r²SCAN relaxation (8 atoms, 288 k-points, 5 steps): 9 s on 16 vCPUs (AMD EPYC).", "r²SCAN single point with band energies (8 atoms, 288 k-points, bands at 244 k-points): 14 s on 16 vCPUs (AMD EPYC).", "r²SCAN single point with density of states (8 atoms, 135 k-points, 1,080-point k-mesh for the density of states): 13 s on 16 vCPUs (AMD EPYC).", "r²SCAN+SOC single point with density of states (8 atoms, 135 k-points, 1,080-point k-mesh for the density of states): 25 s on 16 vCPUs (AMD EPYC).", "Together these used 22 vCPU-minutes."]}}